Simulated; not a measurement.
{"material": "amorphous SiO₂/largely crystalline HfO₂ with an oxide layer of 75% Ba and 25% Cs", "family": "dipole layers between amorphous silica and largely crystalline hafnia", "design": {"dopant": "Ba", "codopant": "Cs", "share": 25}, "added_cations_1e14_per_cm2": {"Ba": 5.44, "Cs": 1.81}, "method": "Learned potentials made this structure. NEP89 quenched the two films, and PET-MAD relaxed them, and then, with every mass set to 25 u, melted the middle of the stack at 5000 K, held it at 3200 K for 4.5 ps, cooled it to 1400 K in 9 ps and then to 100 K, and relaxed it. r²SCAN at 500 eV (PAW, Γ point, dipole correction) then relaxed it for up to 12 steps, towards 0.12 eV/Å. Atoms tagged 0 stayed where the potentials put them, and those tagged 2 moved as one body. The undoped stacks' and crystalline oxides' values were calculated beforehand in the DFT code, with the same PAW files. A threshold shift is the vacuum step of a blank, which is the same stack with a layer of HfO₂, less this stack's.", "check_against_measurements": "This method missed its check: for six elements, differences between mean shifts were 0.32 V off, where 0.25 was allowed and predicting no change gives 0.44. That supports a large change's direction, and not its size. The other quantities are unchecked. No measured shift was compared for Ba. No measured shift was compared for Cs.", "limits": "There is no silicon channel, gate metal or fixed charge, and the layer was put at the interface by hand. The potentials have no explicit long-range electrostatics. PET-MAD's energies favour large dipoles more than r²SCAN's do, so it probably exaggerates differences between layers. The slab's free faces can set its gap. The melt's height is fixed by an assumed volume for each oxide, which the added thickness mostly repeats.", "note": "This is one small glass. Its step scatters from glass to glass by 0.6 to 1.2 V, depending on the layer, so only the mean of many is a prediction. A state's shares are as the DFT code divides it among the atoms, and another division would give other shares.", "zero_of_the_shifts": "The blank only adds HfO₂ to HfO₂, which should shift nothing, yet its vacuum step lies 0.26 ± 0.05 V from that of the stack with no layer, for an unknown cause. So the zero of these shifts is unsure by about that much, and those from the blank were mostly more negative than the measured ones.", "threshold_shift_of_all_cells_V": {"mean": -1.542, "standard_error": 0.089, "cells": 127, "mean_from_the_stack_with_no_layer": -1.273}, "r2SCAN": {"vacuum_step_hafnia_less_silica_eV": -0.694, "slab_gap_eV": 4.168, "highest_filled_state_shares": {"O": 0.94, "Si": 0.0, "Hf": 0.04, "Cs": 0.0, "Ba": 0.01}, "lowest_empty_state_shares": {"O": 0.51, "Si": 0.01, "Hf": 0.42, "Cs": 0.02, "Ba": 0.04}, "threshold_shift_V": -1.147, "largest_force_left_eV_per_angstrom": 0.288, "dopants": {"Ba": {"effective_coordination_number": 5.13, "oxygen_bond_angstrom": 2.675, "share_of_its_oxygens_on_Si": 0.52, "share_of_its_oxygens_on_Hf": 0.56}, "Cs": {"effective_coordination_number": 6.26, "oxygen_bond_angstrom": 3.096, "share_of_its_oxygens_on_Si": 0.33, "share_of_its_oxygens_on_Hf": 0.73}}, "Si_O_Si_bridges": 45, "oxygens_on_one_Si": 7, "O_O_bonds": 0}, "structure_from_the_learned_potentials": {"cell_angstrom": [10.5, 10.5, 30.0], "elements": "O Si O Si O O Si Si O Si O Si O O O O Si O O O O Si Si O O O Si O O O O O Si O O O O Si O O O O Si O O Si Si Si O O O Si O O Si O O O O O O Si Si O O O O O Si Si Si Si O Hf O O Hf O O O Hf Hf O O O Hf O Hf O Hf O O Hf O O O O Hf O O O O O Hf Hf O O Hf Hf O O Hf Hf O Hf O O Hf O O O O O O O O Hf O Hf O Hf O O O O O O Hf O O O Hf Hf Hf O Cs Ba Ba O Ba Ba O O O O Cs Ba Ba O", "tags": "001110000111110001010111100110010101011101101011111100110110000000000011112222222112121111212222121111112121222222222121111222211122121211112111111111111111111", "positions_angstrom": [[10.264, 2.8, 5.424], [2.263, 7.018, 6.969], [4.622, 3.954, 10.662], [9.0, 0.968, 13.459], [3.899, 6.546, 10.871], [3.798, 2.827, 8.214], [10.419, 5.594, 7.464], [8.931, 3.667, 5.933], [3.517, 6.931, 5.966], [5.153, 5.492, 10.935], [4.811, 1.449, 10.183], [3.884, 2.728, 9.802], [8.564, 6.214, 13.493], [4.364, 9.351, 10.468], [2.628, 7.058, 8.549], [5.298, 7.05, 7.79], [6.586, 6.3, 8.382], [0.104, 0.849, 13.584], [7.691, 7.498, 8.447], [8.724, 6.614, 10.71], [1.378, 5.684, 6.786], [1.299, 0.118, 12.717], [7.065, 9.556, 12.201], [8.022, 4.454, 11.662], [0.891, 0.025, 11.122], [4.754, 1.205, 6.272], [3.985, 2.627, 6.609], [6.808, 10.322, 10.749], [1.816, 2.727, 15.062], [5.816, 10.239, 8.243], [1.142, 0.468, 6.054], [5.978, 10.178, 13.24], [9.658, 3.0, 8.494], [8.55, 10.05, 12.76], [2.437, 2.69, 6.061], [2.429, 3.893, 12.748], [10.167, 6.987, 8.241], [7.761, 6.239, 12.076], [2.353, 2.836, 10.356], [7.088, 7.94, 12.163], [7.506, 3.908, 5.147], [1.627, 8.114, 10.575], [5.404, 10.354, 9.862], [3.308, 9.922, 7.364], [0.133, 3.7, 11.718], [5.055, 7.336, 6.202], [0.721, 9.386, 9.969], [9.047, 7.478, 9.378], [6.247, 5.721, 9.808], [9.05, 2.594, 9.914], [9.668, 8.89, 9.887], [1.672, 3.977, 11.297], [1.452, 8.335, 6.461], [1.031, 9.946, 8.461], [2.447, 6.8, 10.106], [1.655, 9.249, 13.407], [5.306, 8.948, 5.979], [1.704, 5.426, 10.575], [6.022, 5.694, 12.282], [5.923, 6.235, 5.337], [10.247, 4.506, 8.646], [1.723, 9.815, 7.039], [6.281, 4.722, 5.908], [6.855, 5.044, 7.397], [4.933, 3.802, 5.98], [8.547, 2.899, 7.316], [9.44, 5.187, 6.243], [0.447, 2.175, 7.909], [0.943, 2.064, 6.34], [4.836, 10.209, 6.937], [2.735, 2.578, 13.731], [9.095, 3.325, 11.364], [2.658, 10.411, 19.027], [2.249, 6.563, 16.91], [0.624, 6.401, 24.79], [0.619, 8.843, 24.851], [9.374, 2.455, 24.429], [2.37, 6.45, 22.831], [4.119, 6.4, 24.788], [2.371, 1.203, 22.847], [2.37, 7.696, 24.42], [5.014, 3.29, 18.999], [0.802, 6.937, 15.691], [9.37, 9.175, 23.038], [0.276, 7.71, 20.582], [5.873, 2.455, 24.429], [7.517, 8.844, 16.516], [5.844, 0.769, 20.652], [8.066, 7.883, 20.607], [2.089, 6.769, 20.827], [5.867, 6.454, 22.83], [3.622, 5.453, 15.955], [0.623, 5.038, 23.313], [2.371, 3.921, 23.032], [7.622, 8.843, 24.853], [0.621, 3.6, 24.848], [7.595, 5.275, 21.126], [9.371, 7.699, 24.422], [9.064, 9.874, 18.908], [4.038, 5.305, 21.208], [5.834, 7.673, 19.027], [5.106, 2.882, 17.008], [6.649, 2.264, 19.607], [9.463, 9.336, 20.737], [4.121, 10.29, 23.329], [1.102, 2.379, 19.881], [9.374, 6.451, 22.834], [3.275, 3.582, 16.358], [7.622, 10.291, 23.332], [5.872, 3.926, 23.034], [7.622, 1.158, 24.806], [2.372, 2.453, 24.429], [0.621, 10.29, 23.33], [9.375, 3.921, 23.03], [7.624, 5.037, 23.311], [0.624, 1.156, 24.806], [4.119, 8.841, 24.85], [1.181, 4.206, 19.052], [4.122, 1.155, 24.805], [5.714, 5.071, 19.086], [4.176, 2.146, 20.469], [1.32, 4.504, 16.977], [2.542, 1.219, 12.858], [5.872, 9.179, 23.042], [7.625, 3.6, 24.844], [5.872, 1.207, 22.847], [5.87, 7.697, 24.42], [3.335, 8.198, 17.344], [7.622, 8.466, 18.444], [5.735, 10.248, 18.861], [4.121, 5.037, 23.312], [2.37, 9.176, 23.038], [9.725, 4.476, 19.068], [9.372, 1.202, 22.848], [0.64, 10.437, 21.23], [7.619, 6.403, 24.784], [3.791, 7.742, 20.51], [2.409, 1.032, 20.625], [0.746, 5.146, 21.068], [4.135, 10.263, 21.217], [4.12, 3.598, 24.845], [9.23, 6.161, 20.23], [4.11, 9.004, 19.006], [5.68, 6.329, 20.599], [1.999, 6.132, 18.912], [6.523, 5.76, 16.323], [9.01, 2.492, 20.595], [10.4, 4.624, 14.873], [8.287, 1.315, 14.826], [6.006, 2.391, 12.53], [9.406, 8.308, 14.721], [8.642, 2.141, 12.387], [4.207, 2.72, 14.382], [7.694, 0.019, 21.237], [3.056, 3.434, 18.361], [0.673, 0.392, 17.063], [4.002, 8.5, 12.785], [6.241, 0.537, 16.142], [8.702, 6.828, 18.378]]}, "structure_after_r2SCAN": {"cell_angstrom": [10.5, 10.5, 30.0], "elements": "O Si O Si O O Si Si O Si O Si O O O O Si O O O O Si Si O O O Si O O O O O Si O O O O Si O O O O Si O O Si Si Si O O O Si O O Si O O O O O O Si Si O O O O O Si Si Si Si O Hf O O Hf O O O Hf Hf O O O Hf O Hf O Hf O O Hf O O O O Hf O O O O O Hf Hf O O Hf Hf O O Hf Hf O Hf O O Hf O O O O O O O O Hf O Hf O Hf O O O O O O Hf O O O Hf Hf Hf O Cs Ba Ba O Ba Ba O O O O Cs Ba Ba O", "tags": "001110000111110001010111100110010101011101101011111100110110000000000011112222222112121111212222121111112121222222222121111222211122121211112111111111111111111", "positions_angstrom": [[10.264, 2.8, 5.424], [2.263, 7.018, 6.969], [4.617, 3.935, 10.644], [9.105, 1.049, 13.46], [3.888, 6.534, 10.862], [3.798, 2.827, 8.214], [10.419, 5.594, 7.464], [8.931, 3.667, 5.933], [3.517, 6.931, 5.966], [5.133, 5.476, 10.922], [4.752, 1.41, 10.16], [3.853, 2.715, 9.799], [8.552, 6.024, 13.412], [4.405, 9.288, 10.468], [2.628, 7.058, 8.549], [5.298, 7.05, 7.79], [6.586, 6.3, 8.382], [0.198, 0.857, 13.482], [7.691, 7.498, 8.447], [8.749, 6.569, 10.672], [1.378, 5.684, 6.786], [1.374, 0.136, 12.605], [7.105, 9.558, 12.206], [7.931, 4.411, 11.496], [0.878, 0.042, 11.049], [4.754, 1.205, 6.272], [3.985, 2.627, 6.609], [6.803, 10.354, 10.765], [1.966, 2.543, 14.99], [5.816, 10.239, 8.243], [1.142, 0.468, 6.054], [5.978, 10.122, 13.233], [9.658, 3.0, 8.494], [8.536, 10.146, 12.81], [2.437, 2.69, 6.061], [2.429, 3.874, 12.676], [10.167, 6.987, 8.241], [7.767, 6.141, 12.012], [2.314, 2.864, 10.29], [7.212, 7.947, 12.131], [7.506, 3.908, 5.147], [1.598, 8.111, 10.558], [5.4, 10.338, 9.867], [3.308, 9.922, 7.364], [0.106, 3.74, 11.614], [5.055, 7.336, 6.202], [0.703, 9.376, 9.948], [9.046, 7.47, 9.37], [6.219, 5.722, 9.792], [9.035, 2.552, 9.886], [9.65, 8.886, 9.879], [1.646, 3.996, 11.26], [1.452, 8.335, 6.461], [1.031, 9.946, 8.461], [2.441, 6.808, 10.106], [1.719, 9.252, 13.287], [5.306, 8.948, 5.979], [1.684, 5.451, 10.551], [6.012, 5.732, 12.251], [5.923, 6.235, 5.337], [10.247, 4.506, 8.646], [1.723, 9.815, 7.039], [6.281, 4.722, 5.908], [6.855, 5.044, 7.397], [4.933, 3.802, 5.98], [8.547, 2.899, 7.316], [9.44, 5.187, 6.243], [0.447, 2.175, 7.909], [0.943, 2.064, 6.34], [4.836, 10.209, 6.937], [2.77, 2.539, 13.596], [9.086, 3.332, 11.317], [3.12, 10.147, 18.493], [2.564, 6.399, 16.541], [1.104, 6.012, 24.229], [1.099, 8.454, 24.29], [9.854, 2.066, 23.868], [2.85, 6.061, 22.27], [4.6, 6.011, 24.227], [2.851, 0.814, 22.286], [2.85, 7.307, 23.859], [5.408, 3.272, 18.809], [1.016, 6.851, 15.524], [9.85, 8.786, 22.477], [0.567, 7.444, 19.997], [6.353, 2.066, 23.868], [7.855, 8.691, 15.991], [6.261, 0.506, 20.121], [8.427, 7.555, 20.036], [2.378, 6.714, 20.374], [6.348, 6.065, 22.269], [3.874, 5.296, 15.519], [1.103, 4.648, 22.752], [2.851, 3.532, 22.471], [8.102, 8.454, 24.292], [1.102, 3.21, 24.286], [8.125, 4.905, 20.6], [9.851, 7.31, 23.86], [9.485, 9.588, 18.356], [4.851, 4.666, 20.516], [6.242, 7.424, 18.467], [5.415, 2.78, 16.746], [7.024, 2.054, 19.158], [9.839, 9.077, 20.188], [4.601, 9.9, 22.768], [1.51, 2.106, 19.468], [9.854, 6.062, 22.273], [3.602, 3.444, 16.081], [8.102, 9.902, 22.77], [6.353, 3.536, 22.473], [8.103, 0.768, 24.245], [2.852, 2.064, 23.868], [1.101, 9.9, 22.769], [9.855, 3.532, 22.469], [8.105, 4.648, 22.75], [1.105, 0.767, 24.245], [4.599, 8.452, 24.288], [1.67, 3.986, 18.761], [4.603, 0.766, 24.244], [6.509, 4.873, 18.489], [4.585, 1.8, 20.046], [1.761, 4.383, 16.738], [2.621, 1.205, 12.673], [6.352, 8.79, 22.481], [8.105, 3.211, 24.283], [6.352, 0.818, 22.286], [6.351, 7.308, 23.859], [3.779, 7.972, 16.899], [8.021, 8.227, 17.855], [6.199, 9.95, 18.367], [4.601, 4.648, 22.751], [2.85, 8.786, 22.477], [10.177, 4.191, 18.481], [9.852, 0.813, 22.287], [1.106, 10.04, 20.666], [8.1, 6.013, 24.223], [4.239, 7.318, 20.044], [2.833, 0.732, 20.091], [1.205, 4.935, 20.582], [4.596, 9.862, 20.643], [4.601, 3.209, 24.284], [9.613, 5.889, 19.629], [4.576, 8.705, 18.597], [6.254, 6.049, 20.02], [2.395, 6.0, 18.552], [6.557, 5.832, 15.706], [9.402, 2.207, 20.047], [10.035, 4.446, 15.758], [8.518, 1.511, 14.848], [6.059, 2.312, 12.386], [9.756, 8.089, 14.186], [8.681, 2.176, 12.37], [4.302, 2.672, 14.133], [8.118, -0.295, 20.687], [3.49, 3.378, 18.137], [1.171, -0.151, 16.479], [4.082, 8.421, 12.826], [6.469, 0.48, 15.929], [9.077, 6.53, 17.751]]}, "run_times": ["melt and quench of 2 cells with the learned potential PET-MAD, 64 runs (159 atoms): 1,975 to 6,452 s each on 4 vCPUs (AMD EPYC, Intel Xeon).", "r²SCAN relaxation, 127 runs (159 atoms): 155 to 1,009 s each on 16 vCPUs (AMD EPYC, Intel Xeon).", "HSE06 single point, 4 runs (159 atoms): 439 to 896 s each on 16 vCPUs (AMD EPYC, Intel Xeon).", "r²SCAN relaxation (159 atoms): 468 s on 16 vCPUs (AMD EPYC)."]}